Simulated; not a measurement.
{"formula": "CaNi3", "space_group": "R-3m", "property": "surface energy and work function", "of": {"face": "(0 1 -1 2)", "termination": "3 Ni, with Ca at 0.23 Å beneath it as cut"}, "method": {"name": "r²SCAN on a slab", "program": "dft", "known_error": "In our r²SCAN tests on four faces of Fe and Ni, work functions were 0.25 to 1.0 eV too low, and Fe's mean surface energy matched measurement; other magnets' are untested."}, "notes": ["The slab was started in the crystal's magnetic order, and no other was tried at the face.", "The surface stress is rough: in our test on one face of a metal, it went from 0.8 to 1.9 N/m with the mesh and the thickness.", "The moments are sizes, for each element's outermost atoms, however deep those lie. Each is within a sphere whose radius is about 0.4 of its atom's shortest bond, so a change in that bond at the face changes the value by that alone.", "The cut breaks 33.2 Ca–Ni (2.86 to 3.14 Å), 23.7 Ni–Ni (2.39 to 2.86 Å) and 4.7 Ca–Ca (3.13 Å) bonds per nm², for the two new faces together.", "The slab is bare and stoichiometric. A learned potential (PET-OMat) chose its cut and starting positions, from which r²SCAN relaxed it. A reconstruction may have been missed, and no other thickness was tried.", "The remaining notes are on the crystal's structure and ground state.", "r²SCAN can give a metal moments that are too large, or that the real one lacks, and can choose the wrong order."], "caution": "The crystal's structure or ground state is in some doubt; see the notes after the results.", "values": {"surface_energy_J_per_m2": 1.51, "work_function_eV": 3.49, "tensile_surface_stress_averaged_over_directions_N_per_m": 1.7, "outer_atoms_move_out_from_slab_middle_A": {"Ni": -0.16}, "moment_within_spheres_of_topmost_atoms_μB": {"Ni": 0.61}, "their_moment_within_spheres_in_the_crystal_μB": {"Ni": 0.46}}, "structure": {"cell": {"a": 4.95, "c": 24.049}, "sites": [["Ca", "3a", 0, 0, 0], ["Ca", "6c", 0, 0, 0.1402], ["Ni", "3b", 0, 0, 0.5], ["Ni", "6c", 0, 0, 0.3322], ["Ni", "18h", 0.1654, 0.8346, 0.4137]], "relaxed_in": "r²SCAN", "starting_structure": "a calculated one from the Materials Project", "slab": {"atoms": 36, "thickness_A": 12.1, "surface_cell": {"a": 4.95, "b": 8.51, "gamma": 90.0}}}, "ground_state": {"method": "r²SCAN", "program": "dft", "energy_above_hull_meV_per_atom": 0, "magnetic_order": "ferromagnetic", "kind_of_order_is_decided_in_this_method": false}, "notes_on_the_results": {"notes": ["The remaining notes are on the crystal's structure and ground state.", "The magnetic order is undecided, since the lowest states are too close to rank with confidence."]}, "run_times": {"this_property": ["The learned potential PET-OMat, first guess at the structure, which DFT may not use (12 atoms): 13 s on 4 vCPUs (AMD EPYC).", "The learned potential PET-OMat, screening and relaxations of candidate slabs, 3 runs (at most 96 atoms): from 74 s (1 face) to 3.3 min (13 faces) on 16 vCPUs, summing to 6.0 min.", "r²SCAN relaxation in a fixed cell, 2 runs (spin-polarised, cell with vacuum, 4 steps): 42 s (24 atoms, 64 k-points) and 3.1 min (48 atoms, 40 k-points) on 16 vCPUs (AMD EPYC).", "r²SCAN single point, 2 runs (24 atoms, spin-polarised): 5 s (121 k-points, cell with vacuum) and 11 s (693 k-points) on one H100 GPU.", "r²SCAN single point, 4 runs (spin-polarised): from 48 s (12 atoms, 1,089 k-points) to 2.4 min (48 atoms, 77 k-points, cell with vacuum) on 16 vCPUs (AMD EPYC), summing to 7.0 min.", "r²SCAN relaxation in a fixed cell, 3 runs (spin-polarised, cell with vacuum, 4 steps): from 1.8 min (36 atoms, 40 k-points) to 5.7 min (72 atoms, 20 k-points) on 16 vCPUs (AMD EPYC), summing to 12 min.", "r²SCAN single point, 4 runs (spin-polarised): from 1.9 min (36 atoms, 77 k-points, cell with vacuum) to 8.8 min (72 atoms, 42 k-points, cell with vacuum) on 16 vCPUs (AMD EPYC), summing to 18 min.", "Together these used 12 vCPU-hours and 16 s of an H100.", "These runs were for 5 cuts of its faces together."]}}